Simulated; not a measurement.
{"material": "amorphous Ge₄₂Se₃₉Te₁₉", "family": "selector and phase-change alloys", "design": {"base": "Ge", "second": "Te", "second_percent": 19, "third": "Se", "third_percent": 39, "fourth": null, "fourth_percent": 0}, "nominal_atomic_percent": {"Ge": 42.0, "Se": 39.0, "Te": 19.0}, "method": "One cell of this glass, which learned potentials quenched from the melt and DFT then relaxed. One cell's values scatter about the glass's. The melts were cooled under a load, which was chosen to bring six trial glasses near their measured densities. So fast a quench leaves more disorder than a real glass has, and the composition may really crystallise or unmix. VASP then calculated the cells in r²SCAN+rVV10 at one k-point, without spin. A cell counts as relaxed if no force is over 0.15 eV/Å. A learned potential proposes how the ions follow a strain or a field, and directions in which it slides are pinned. That can leave one cell's modulus a fifth too high. The moduli are Voigt's averages, an upper bound. Neighbours are counted within 0.4 Å of the sum of their covalent radii but not across four-membered rings, and their means are over the atoms. The mean bond length averages each kind of bond's median. The formation energy is from the elements' crystals and molecules, whose runs had their own cutoff and k-meshes, with no correction. The electrons' responses are plain r²SCAN's. The spectrum is of independent electrons on a finer mesh, with the empty bands raised by HSE06's shift. Tauc's line is fitted where α is 100,000 to 400,000 per cm. The index is at 1550 nm, from that spectrum alone. The index leaves out the defects' absorption, below the Tauc gap or under 0.25 eV in r²SCAN. A nearly gapless cell's index can be a fifth from the others'.", "check_against_measurements": {"summary": "Against measurements on chalcogenide films and glasses, this method's mean error, and its root-mean-square error in a change, were: density 3% low and 4% (32 cases, and 1 with no value); Young's modulus 14% low and 20% (32 cases); index 7% high and 11% (18 cases); dielectric constant κ 4% high and 24% (8 cases, and 2 with no value); Tauc gap 22% low and 29% (27 cases). Over amorphous materials of all sorts, they were 1% high and 2% for 50 bond lengths, and 1% high and 13% for 53 coordination numbers. Between like materials the Tauc gap did no better than predicting no change. There were too few cases to judge dielectric constant κ. No formation energy or thermal conductivity was compared.", "properties": {"density": {"bar": "met", "least_change_taken_as_resolved": "10%"}, "Young's modulus": {"bar": "missed, with an error in a change of 20%, against a bar of 13% and 44% for predicting no change", "least_change_taken_as_resolved": "22%"}, "refractive index": {"bar": "missed, with an error in a change of 11%, against a bar of 3.5% and 22% for predicting no change", "least_change_taken_as_resolved": "13%"}, "mean bond length": {"bar": "missed, with an error in a change of 2.7% among films, against a bar of 2% and 22% for predicting no change", "least_change_taken_as_resolved": "4%"}, "mean coordination number": {"bar": "missed, with an error in a change of 13% (15% among films), against a bar of 10% and 69% for predicting no change", "least_change_taken_as_resolved": "17%"}}, "failed": {"Tauc gap, between like materials": "an error in a change of 29%, against a bar of 9% and 24% for predicting no change"}}, "atoms_in_the_cell": {"Ge": 42, "Se": 39, "Te": 19}, "density_g_per_cm3": 4.802, "youngs_modulus_gpa": 22.633, "mean_coordination": 2.82, "mean_bond_length_angstrom": 2.512, "formation_energy_ev_per_atom": -0.092, "static_dielectric_constant": 17.139, "refractive_index": 3.332, "tauc_gap_ev": 0.801, "bulk_modulus_gpa": 18.033, "shear_modulus_gpa": 8.767, "electronic_dielectric_constant": 9.858, "hse06_gap_between_levels_at_gamma_ev": 1.158, "failures": [], "structure_from_the_learned_potential": {"cubic_cell_side_angstrom": 14.316, "positions_angstrom": {"Ge": [[4.597, 5.827, 7.294], [3.899, 3.39, 7.612], [3.35, 9.469, 6.857], [7.732, 13.854, 3.689], [4.518, 13.104, 12.311], [13.138, 5.137, 4.1], [10.465, 11.13, 9.137], [12.807, 9.945, 10.961], [4.609, 9.504, 13.716], [12.165, 10.543, 2.724], [1.652, 12.949, 5.978], [12.607, 7.712, 4.259], [4.799, 11.89, 3.155], [7.905, 10.901, 5.389], [6.734, 9.281, 0.722], [2.793, 2.231, 4.79], [11.188, 4.657, 0.51], [12.341, 0.806, 13.761], [4.962, 1.354, 1.643], [14.299, 11.982, 0.298], [0.829, 8.169, 13.536], [8.076, 6.818, 12.485], [9.064, 10.027, 12.564], [4.63, 5.575, 0.686], [12.105, 5.453, 9.638], [1.547, 0.246, 13.158], [3.374, 3.261, 12.245], [9.1, 2.508, 9.384], [0.602, 6.927, 11.38], [10.413, 13.725, 5.953], [12.366, 7.48, 8.09], [4.308, 6.681, 10.964], [2.356, 0.812, 9.266], [11.919, 2.972, 7.193], [13.415, 7.478, 0.878], [5.297, 4.136, 4.225], [10.877, 7.225, 0.705], [9.669, 1.871, 12.783], [0.317, 3.865, 14.053], [4.398, 11.82, 8.583], [8.673, 5.446, 7.936], [11.013, 1.855, 3.2]], "Se": [[5.858, 6.623, 9.125], [10.788, 1.213, 8.347], [0.532, 10.379, 12.68], [7.494, 3.265, 7.89], [11.858, 2.265, 11.96], [8.164, 1.177, 11.078], [13.42, 3.604, 8.94], [9.504, 12.273, 3.828], [10.743, 4.936, 6.574], [3.959, 11.757, 14.231], [0.004, 8.412, 9.566], [2.834, 3.792, 0.334], [4.448, 2.212, 9.561], [2.467, 13.244, 11.118], [5.087, 2.194, 5.763], [7.674, 7.133, 0.672], [5.583, 5.507, 12.589], [2.301, 10.645, 8.678], [13.04, 5.598, 11.888], [3.715, 13.78, 7.36], [10.138, 0.12, 0.022], [10.008, 11.869, 11.416], [1.085, 2.23, 11.823], [5.592, 10.052, 7.434], [14.087, 9.004, 2.672], [2.297, 5.438, 10.525], [0.112, 5.59, 1.948], [6.21, 5.93, 5.525], [9.791, 4.728, 10.222], [12.781, 9.269, 6.099], [13.598, 13.413, 12.644], [2.682, 7.17, 6.788], [8.32, 10.994, 0.273], [10.697, 8.249, 12.853], [7.28, 8.994, 11.493], [11.884, 11.528, 0.659], [6.18, 12.767, 5.188], [6.754, 13.881, 1.576], [2.978, 4.384, 3.746]], "Te": [[12.944, 1.729, 5.155], [5.186, 1.177, 13.199], [8.644, 12.419, 7.718], [3.729, 9.178, 11.284], [10.631, 4.573, 3.137], [6.158, 12.429, 10.428], [12.919, 11.747, 4.894], [5.966, 9.412, 3.168], [10.122, 8.527, 9.088], [2.28, 0.001, 3.655], [13.791, 1.762, 1.329], [1.438, 2.897, 6.884], [2.621, 10.736, 4.684], [2.917, 8.079, 0.831], [8.727, 3.949, 13.96], [12.924, 11.825, 8.883], [10.308, 8.605, 2.971], [6.709, 3.529, 2.128], [8.777, 1.511, 4.982]]}}, "structure_relaxed_by_dft": {"cubic_cell_side_angstrom": 14.355, "positions_angstrom": {"Ge": [[4.692, 5.819, 7.387], [3.914, 3.422, 7.701], [3.389, 9.473, 6.942], [7.816, 13.729, 3.662], [4.601, 13.254, 12.38], [13.192, 5.297, 4.118], [10.39, 11.078, 9.125], [12.832, 9.862, 10.835], [4.722, 9.56, 13.702], [12.196, 10.707, 2.499], [1.641, 12.963, 6.175], [12.635, 7.852, 4.227], [4.718, 11.798, 3.211], [7.723, 10.801, 5.545], [6.776, 9.268, 0.738], [2.781, 2.245, 4.851], [11.212, 4.751, 0.661], [12.501, 0.763, 13.959], [5.139, 1.321, 1.807], [14.312, 11.871, 0.136], [0.962, 8.288, 13.443], [8.026, 6.819, 12.505], [9.085, 10.014, 12.592], [4.253, 5.64, 0.762], [12.067, 5.574, 9.694], [1.594, 0.388, 13.187], [3.281, 3.482, 12.242], [9.15, 2.401, 9.533], [0.643, 6.973, 11.331], [10.647, 13.291, 5.679], [12.449, 7.521, 7.782], [4.327, 6.686, 10.99], [2.15, 1.0, 9.534], [11.945, 2.949, 7.35], [13.514, 7.708, 0.744], [5.381, 4.097, 4.276], [11.035, 7.303, 0.624], [9.81, 1.847, 12.965], [13.772, 4.048, 14.337], [4.382, 11.943, 8.641], [8.641, 5.293, 8.083], [11.257, 1.738, 3.275]], "Se": [[5.956, 6.618, 9.22], [10.806, 1.138, 8.413], [0.628, 10.465, 12.493], [7.491, 3.082, 8.044], [12.017, 2.331, 12.217], [8.318, 1.047, 11.297], [13.419, 3.662, 9.079], [9.404, 11.958, 3.799], [10.684, 4.805, 6.621], [4.085, 11.829, 14.254], [0.045, 8.392, 9.453], [2.407, 4.2, 0.068], [4.399, 2.188, 9.622], [2.527, 13.351, 11.168], [5.072, 2.196, 5.845], [7.71, 7.126, 0.68], [5.451, 5.689, 12.806], [2.312, 10.691, 8.74], [13.115, 5.733, 11.995], [3.731, 13.806, 7.37], [10.289, 0.128, 0.211], [10.094, 11.815, 11.438], [1.118, 2.285, 11.677], [5.605, 10.118, 7.526], [14.145, 9.137, 2.631], [2.318, 5.45, 10.455], [0.039, 5.721, 1.914], [6.294, 5.878, 5.613], [9.765, 4.594, 10.359], [12.67, 9.391, 5.997], [13.692, 13.513, 12.655], [2.771, 7.168, 6.808], [8.393, 10.963, 0.295], [10.581, 8.095, 12.737], [7.223, 9.065, 11.571], [11.956, 11.097, 0.208], [6.147, 12.78, 5.151], [6.927, 13.94, 1.513], [3.075, 4.299, 3.621]], "Te": [[13.091, 1.708, 5.351], [5.097, 1.298, 13.345], [8.6, 12.402, 7.738], [3.725, 9.168, 11.312], [10.713, 4.537, 3.248], [6.203, 12.537, 10.449], [12.971, 12.713, 3.913], [5.918, 9.344, 3.177], [10.25, 8.476, 9.104], [2.247, 14.344, 3.79], [13.985, 1.704, 1.483], [1.445, 3.085, 6.907], [2.601, 10.73, 4.772], [2.937, 8.259, 0.867], [8.831, 3.981, 14.028], [12.871, 11.735, 8.8], [10.389, 8.683, 2.866], [6.885, 3.507, 2.277], [9.02, 1.208, 5.039]]}}, "run_times": ["melt and quench on a learned NEP in LAMMPS, and an anneal on PET-MAD-S 1.6, 6 runs (100 atoms): 1,063 to 1,126 s each on 4 vCPUs (AMD EPYC).", "r²SCAN+rVV10 relaxation in VASP, 6 runs (100 atoms): 331 to 1,011 s each on 16 vCPUs (AMD EPYC, Intel Xeon).", "r²SCAN response to a field in VASP, 4 runs (100 atoms): 1,503 to 3,756 s each on 16 vCPUs (AMD EPYC, Intel Xeon).", "r²SCAN+rVV10 force constants in VASP, 4 runs (100 atoms): 411 to 1,056 s each on 16 vCPUs (AMD EPYC).", "r²SCAN+rVV10 elastic constants in VASP, 6 runs (100 atoms): 760 to 1,087 s each on 16 vCPUs (AMD EPYC, Intel Xeon).", "HSE06 levels in VASP, 4 runs (100 atoms): 165 to 716 s each on 16 vCPUs (AMD EPYC, Intel Xeon).", "r²SCAN optical spectrum in VASP, 4 runs (100 atoms): 365 to 842 s each on 16 vCPUs (AMD EPYC, Intel Xeon)."]}